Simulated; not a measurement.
{"formula": "TmVO3", "space_group": "Pnma", "property": "surface energy and band edges", "of": {"face": "(0 1 0)", "termination": "half a plane of V, with O at 0.47 Å beneath it as cut"}, "method": {"name": "r²SCAN+U (U = 1 eV on V) on a slab", "program": "our DFT code"}, "notes": ["The cut leaves half of one plane on each side, and a face that ends in a whole plane can have very different values.", "The cut breaks 20.6 V–O (1.98 to 2.05 Å) and 13.8 Tm–O (2.67 Å) bonds per nm², for the two new faces together.", "In the slab, the orbitals that have a U started from the crystal's own filling. The free atoms were slightly shaken. The outer ions' other fillings weren't searched, and one may lie lower.", "The slab is bare and stoichiometric. A learned potential (PET-OMat) chose its cut and starting positions, from which r²SCAN+U relaxed it.", "The remaining notes are on the crystal's structure and ground state.", "Tm is calculated as trivalent, with its 4f electrons held in the core, so their moment and levels are left out. Its PAW file is pslibrary's, regenerated with an added f projector that was set by agreement with VASP.", "Tm's empty 4f level may really lie below the conduction band, and narrow the gap.", "In our tests on oxides, the gap in r²SCAN with a U missed measured ones by 0.5 eV on average, and was about as often too wide as too narrow.", "r²SCAN+U can choose the wrong magnetic order, or give one to a crystal that really has none."], "caution": "Some of these results are doubtful; see the notes after them.", "values": {"surface_energy_J_per_m2": null, "ionisation_energy_eV": null, "electron_affinity_eV": null}, "structure": {"cell": {"a": 5.566, "b": 7.488, "c": 5.223}, "sites": [["Tm", "4c", 0.0742, 0.25, 0.4745], ["V", "4a", 0, 0, 0], ["O", "4c", 0.4556, 0.25, 0.6237], ["O", "8d", 0.1991, 0.5622, 0.6826]], "relaxed_in": "r²SCAN+U (U = 1 eV on V)", "starting_structure": "a calculated one from the Materials Project", "slab": {"atoms": 80, "thickness_A": 15.0, "surface_cell": {"a": 5.57, "b": 10.45, "gamma": 90.0}}}, "ground_state": {"method": "r²SCAN+U", "program": "our DFT code", "energy_above_hull_meV_per_atom": 0, "magnetic_order_without_4f_moments": "antiferromagnetic"}, "notes_on_the_results": {"notes": ["The slab, or the cell that it's set against, may not have kept the crystal's state of spins and orbitals. So its figures are unreliable, and none is given as a value."], "on_the_method": {"known_error": "None applies, since it gives no value."}}, "run_times": {"this_property": ["The learned potential PET-OMat, first guess at the structure, which DFT may not use (20 atoms): 14 s on 4 vCPUs (Intel Xeon).", "The learned potential PET-OMat, screening and relaxations of candidate slabs, 4 runs: from 97 s (at most 96 atoms, 1 face) to 6.5 min (at most 96 atoms, 11 faces) on 16 vCPUs (AMD EPYC), summing to 16 min.", "Our DFT code, r²SCAN+U relaxation in a fixed cell, 7 runs (spin-polarised): from 47 s (20 atoms, 60 k-points, 6 steps) to 11 min (80 atoms, 6 k-points, cell with vacuum, 7 steps) on 16 vCPUs (Intel Xeon), summing to 39 min.", "Our DFT code, r²SCAN+U single point, 2 runs (20 atoms, spin-polarised): 52 s (60 k-points) and 65 s (54 k-points) on 4 vCPUs (Intel Xeon).", "Our DFT code, r²SCAN+U single point, 10 runs (spin-polarised): from 24 s (20 atoms, 4×4×4 k-mesh) to 37 min (60 atoms, 110 k-points, cell with vacuum) on 16 vCPUs, summing to 56 min.", "Our DFT code, r²SCAN+U single point with band energies (120 atoms, 6 k-points, bands at 17 k-points, spin-polarised, cell with vacuum): 9.2 min on 16 vCPUs (Intel Xeon).", "Our DFT code, r²SCAN+U single point with band energies (20 atoms, 32 k-points, bands at 1 k-point, spin-polarised): 48 s on 4 vCPUs (Intel Xeon).", "Our DFT code, HSE06 single point with band energies (20 atoms, 32 k-points, bands at 4 k-points, spin-polarised): 3.9 min on 16 vCPUs (AMD EPYC).", "Our DFT code, HSE06 single point (80 atoms, 4 k-points, spin-polarised, cell with vacuum): 3.8 h on 32 vCPUs (Intel Xeon).", "Together these used 155 vCPU-hours.", "These runs were for 4 cuts of its faces together."]}}